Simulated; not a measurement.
{"formula": "Bi3PtO7", "space_group": "C222_1", "property": "surface energy and work function", "of": {"face": "(0 0 1)", "terminations": ["Bi2O3, with 2 O at 1.66 Å beneath it as cut", "2 O, with BiPt at 0.22 Å beneath it as cut"]}, "method": {"name": "r²SCAN on a slab", "program": "dft", "known_error": "In our r²SCAN tests, work functions were 0.2 eV too low on average and up to 0.7 (37 faces of 16 crystals), and five elements' mean surface energies within 21% of measurement; compounds' are untested."}, "notes": ["The surface stress is rough: in our test on one face of a metal, it went from 0.8 to 1.9 N/m with the mesh and the thickness.", "The cut breaks 14.5 Bi–O (2.29 to 2.46 Å) and 2.4 Pt–O (2.01 Å) bonds per nm², for the two new faces together.", "The slab's two sides differ, so its energy and stress are their means, and any pair of numbers is in the order of the terminations.", "The slab is bare and stoichiometric. A learned potential (PET-OMat) chose its cut and starting positions, from which r²SCAN relaxed it, with its middle held. A reconstruction may have been missed, and no other thickness was tried.", "The values leave out spin–orbit coupling."], "structure": {"cell": {"a": 7.78, "b": 10.632, "c": 7.522}, "sites": [["Bi", "4a", 0.024, 0, 0], ["Bi", "8c", 0.2353, 0.2652, 0.755], ["Pt", "4a", 0.4988, 0, 0], ["O", "4b", 0, 0.1359, 0.25], ["O", "4b", 0, 0.5662, 0.25], ["O", "4b", 0, 0.858, 0.25], ["O", "8c", 0.1859, 0.3731, 0.03], ["O", "8c", 0.1977, 0.3782, 0.4722]], "relaxed_in": "r²SCAN", "starting_structure": "a calculated one from the Alexandria database", "slab": {"atoms": 44, "thickness_A": 15.0, "surface_cell": {"a": 6.59, "b": 6.59, "gamma": 107.6}}}, "values": {"mean_surface_energy_J_per_m2": 0.65, "work_function_eV": [4.68, 5.29], "mean_tensile_surface_stress_averaged_over_directions_N_per_m": 1.0, "outer_atoms_move_out_from_slab_middle_A": [{"Bi": -0.08, "O": {"least": -0.29, "greatest": 0.01}}, {"O": -0.18}]}, "ground_state": {"method": "r²SCAN", "program": "dft", "energy_above_hull_meV_per_atom": 50, "magnetic_order": "none"}, "notes_on_the_results": {"notes": ["The remaining notes are on the crystal's structure and ground state.", "The ground state's Fermi level lies about 0.4 eV below a gap of about 0.7 eV, with 2 holes between them for every 22 atoms."]}, "run_times": {"this_property": ["The learned potential PET-OMat, first guess at the structure, which DFT may not use (22 atoms): 10 s on 4 vCPUs (AMD EPYC).", "The learned potential PET-OMat, screening and relaxations of candidate slabs, 5 runs: from 2.0 min (at most 112 atoms, 1 face) to 12 min (at most 112 atoms, 13 faces) on 16 vCPUs (AMD EPYC), summing to 26 min.", "r²SCAN relaxation in a fixed cell, 4 runs (44 atoms, cell with vacuum): from 29 s (25 k-points, 6 steps) to 66 s (36 k-points, 7 steps) on 16 vCPUs (AMD EPYC), summing to 3.2 min.", "r²SCAN single point, 7 runs: from 37 s (22 atoms, 9×9×9 k-mesh) to 5.3 min (44 atoms, 81 k-points, cell with vacuum) on 16 vCPUs, summing to 13 min.", "Together these used 11 vCPU-hours.", "These runs were for 4 cuts of its faces together."]}}